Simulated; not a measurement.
{"formula": "Ca8MgZn2", "space_group": "C2/m", "property": "barrier to an atom's migration", "of": {"atom": "Ca", "mechanism": "interstitial", "path": "the easiest"}, "method": {"name": "a search for hops in the learned potential PET-OMat, which gave no path to be calculated in r²SCAN", "program": "UPET 0.3.1 and ASE 3.30", "known_error": "For self-interstitials in our tests, plain r²SCAN was within 0.06 eV of the measured barrier in four pure metals, and 0.8 eV above it in platinum."}, "notes": ["Within one search, any second potential only recalculates the energies, with no atom moved, and its figures aren't given here.", "The remaining notes are on the crystal's structure and ground state.", "r²SCAN can give a metal moments that are too large, or that the real one lacks, and can choose the wrong order."], "structure": {"cell": {"a": 18.617, "b": 3.984, "c": 10.56, "beta": 102.7}, "sites": [["Ca", "4i", 0.1617, 0, 0.5127], ["Ca", "4i", 0.1718, 0, 0.9096], ["Ca", "4i", 0.3556, 0, 0.8029], ["Ca", "4i", 0.4717, 0, 0.3092], ["Mg", "2a", 0, 0, 0], ["Zn", "4i", 0.2745, 0, 0.2684]], "relaxed_in": "r²SCAN", "starting_structure": "a calculated one from the Alexandria database"}, "values": {"barrier_eV": null}, "ground_state": {"method": "r²SCAN", "program": "dft", "energy_above_hull_meV_per_atom": 42, "magnetic_order": "ferromagnetic", "kind_of_order_is_decided_in_this_method": false}, "notes_on_the_results": {"notes": ["No barrier is given, since in the learned potential PET-OMat the atoms round the interstitial rearrange too far for it to be followed from site to site, which can be a sign that the crystal itself is unstable. That rests on structures that the potential relaxed and DFT didn't."]}, "run_times": {"this_property": ["The learned potential PET-OMat, relaxations and nudged elastic bands for an interstitial's hops, unfinished (56 atoms): 47 s on 16 vCPUs (AMD EPYC)."]}}